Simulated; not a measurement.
{"formula": "Yb2Fe12P7", "space_group": "P-6", "property": "Bader charges", "method": {"name": "r²SCAN, with Bader's analysis of the density", "program": "our DFT code", "known_error": "In our tests on over 100 crystals, our DFT code's and VASP's mean charges of an element differed by 0.01 e in the median, and by about 0.3 e at most, in perchlorates, where our DFT code's match a calculation with all the electrons."}, "notes": ["Sites are numbered by element in the order of the structure's list, and are given only where an element's atoms differ by 0.05 e or more.", "A Bader charge is not an oxidation state: in a salt it's usually smaller, and in an alloy it also counts how the atoms share the space.", "Our own script averages the atoms' charges, and gives any maximum of the density on a bond between two like atoms of a non-metal or metalloid to those atoms.", "Electrons between the atoms, as in an electride, count as an atom's unless the density has a maximum there.", "The values leave out spin–orbit coupling.", "The remaining notes are on the crystal's structure and ground state.", "r²SCAN binds trivalent Yb too weakly, by about 0.6 eV for each Yb atom beyond its usual error, and divalent YbCl₂ by 0.4, in our tests against measurement. r²SCAN puts the magnetic metals Cr, Fe and Co too low in energy beside many of their compounds, so one that has been made can seem unstable, most of all where that element is among its competing phases.", "r²SCAN puts ytterbium's filled 4f states too high, which often closes a gap.", "r²SCAN can give a metal moments that are too large, or that the real one lacks, and can choose the wrong order."], "caution": "The crystal's structure or ground state is in some doubt; see the notes after the results.", "values": {"mean_charges_e": {"Yb": 1.42, "Fe": 0.43, "P": -1.15}, "charges_of_unlike_sites_e": {"Fe1": 0.38, "Fe2": 0.36, "Fe3": 0.33, "Fe4": 0.66, "P1": -1.02, "P2": -1.16, "P3": -1.18}, "mean_basin_volumes_Å3": {"Yb": 13.6, "Fe": 10.8, "P": 16.3}}, "structure": {"cell": {"a": 9.373, "c": 3.561}, "sites": [["Yb", "1a", 0, 0, 0], ["Yb", "1d", "1/3", "2/3", 0.5], ["Fe", "3j", 0.0936, 0.3798, 0], ["Fe", "3j", 0.3904, 0.2144, 0], ["Fe", "3k", 0.0514, 0.7611, 0.5], ["Fe", "3k", 0.5292, 0.1104, 0.5], ["P", "1e", "2/3", "1/3", 0], ["P", "3j", 0.0811, 0.6203, 0], ["P", "3k", 0.2446, 0.0422, 0.5]], "relaxed_in": "r²SCAN", "starting_structure": "a calculated one from the Materials Project"}, "ground_state": {"method": "r²SCAN", "program": "our DFT code", "energy_above_hull_meV_per_atom": 24, "magnetic_order": "antiferromagnetic", "kind_of_order_is_decided_in_this_method": false}, "notes_on_the_results": {"notes": ["The remaining notes are on the crystal's structure and ground state.", "The magnetic order is undecided, since the lowest states are too close to rank with confidence.", "A non-collinear magnetic order, of which none was calculated, is likely to be lower.", "In its magnetic order, a distortion strains the crystal by up to 0.5% and shifts atoms by up to 0.03 Å, which is averaged out in the structure that is given."]}, "run_times": {"this_property": ["Our DFT code, r²SCAN single point with Bader charges (42 atoms, 160 k-points, spin-polarised): 49 min on 16 vCPUs (AMD EPYC)."]}}